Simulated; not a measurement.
{"formula": "Ca2Rh3GaGe4", "space_group": "P-4m2", "property": "orbital make-up of the electronic states", "method": {"name": "r²SCAN, with Löwdin's projections of the states", "program": "our DFT code", "known_error": "In our tests on 61 crystals, our DFT code and VASP agreed within 0.05 eV on a centre and 1 point on a share nine times in ten, but another choice of orbitals often changes a share by 10 to 60% of itself, and typically moves a centre by 0.1 eV, or by 0.3 for an early metal's d and 0.7 for a metal's p."}, "notes": ["Our DFT code projects the states on free atoms' orbitals, made orthogonal by Löwdin's method, and our own script averages over energy, so counts and shares are approximate.", "A shell's centre is the mean energy of the middle 80% of its filled states, over all its element's atoms, and its marks are the means around their 10% and 90% points. Its count includes its share of the bonds, so a formally empty shell has one too.", "Energies are from the Fermi level, and states are counted down to −12 eV, or −17 for Ga 4s, Ga 4p, Ge 4s and Ge 4p. A shell may have gaps between its marks, so its centre is a mean and needn't be a level. Weight in a distant band can pull a mark far out, and the centre too.", "Densities of states are of both spins, and are converged to about 5%, except beside narrow peaks and in dips. Those at the Fermi level are averaged over about 0.1 eV, so beside a steep edge they take in its tail.", "The rest of the states lies in shells that aren't named, such as most elements' outer s, or in no orbital, as between the atoms. Most metals' empty p shells aren't projected on, so their neighbours' counts and shares take in part of that weight.", "The empty d shell of Ca is projected on for the shares, and not for the counts.", "The d shell of Ca is wide enough to take in part of the neighbours' states, so its weight at the Fermi level can be too high."], "values": {"filled_shells": {"Rh 4d": {"electrons_per_atom": 8.5, "centre_eV": -2.69, "lower_mark_eV": -4.8, "upper_mark_eV": -1.0}, "Ga 4s": {"electrons_per_atom": 1.1, "centre_eV": -7.29, "lower_mark_eV": -10.8, "upper_mark_eV": -1.9}, "Ga 4p": {"electrons_per_atom": 2.3, "centre_eV": -4.31, "lower_mark_eV": -9.5, "upper_mark_eV": -0.8}, "Ge 4s": {"electrons_per_atom": 1.4, "centre_eV": -9.13, "lower_mark_eV": -11.0, "upper_mark_eV": -3.9}, "Ge 4p": {"electrons_per_atom": 2.9, "centre_eV": -3.49, "lower_mark_eV": -6.7, "upper_mark_eV": -0.6}}, "states_at_the_fermi_level_per_eV_per_atom": 0.53, "mean_states_per_eV_per_atom_in_ranges_from_the_fermi_level": {"−1.5 to 0 eV": 0.57, "−0.3 to 0 eV": 0.53, "0 to 0.3 eV": 0.49, "0 to 1.5 eV": 0.37}, "shares_at_the_fermi_level_percent": {"Rh 4d": 39, "Ge 4p": 35, "Ca 3d": 14, "Ga 4p": 4, "Ge 4s": 3, "Ga 4s": 1, "the rest": 6}, "states_at_the_fermi_level_per_eV_per_atom_of_its_element": {"Ca 3d": 0.36, "Rh 4d": 0.68, "Ga 4s": 0.039, "Ga 4p": 0.2, "Ge 4s": 0.039, "Ge 4p": 0.46}}, "structure": {"cell": {"a": 4.156, "c": 10.532}, "sites": [["Ca", "2g", 0, 0.5, 0.2539], ["Rh", "1a", 0, 0, 0], ["Rh", "2g", 0, 0.5, 0.6248], ["Ga", "1b", 0.5, 0.5, 0], ["Ge", "1c", 0.5, 0.5, 0.5], ["Ge", "1d", 0, 0, 0.5], ["Ge", "2g", 0, 0.5, 0.858]], "relaxed_in": "r²SCAN", "starting_structure": "a calculated one from the Alexandria database"}, "ground_state": {"method": "r²SCAN", "program": "our DFT code", "energy_above_hull_meV_per_atom": 115, "magnetic_order": "none"}, "notes_on_the_results": {"notes": ["Within 1.5 eV of the Fermi level the density of states, per eV and atom and averaged over about 0.1 eV, is highest (0.69) at −1.35 eV. Within 1.5 eV of the Fermi level it is lowest (0.25) at +1.40 eV."]}, "run_times": {"this_property": ["Our DFT code, r²SCAN single point with density of states, 2 runs (10 atoms, 324 k-points, 1,792-point k-mesh for the density of states): 22 to 23 s each on 16 vCPUs (AMD EPYC).", "Of these, the runs added for the analysis of the shells (methods run: r²SCAN) used 6.1 vCPU-minutes.", "Of these, the runs added for the analysis of the Fermi level (methods run: r²SCAN) used 5.9 vCPU-minutes.", "A calculation may also rest on runs that weren't added for it."]}}